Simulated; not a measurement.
{"subject": "Diffusion of one Ni adatom at a close-packed step of Fe(110)", "series": ["Adatoms at a close-packed step of Fe(110), in which the adatom changes", "Ni adatoms at a close-packed step of metals' bcc (110) faces, in which the substrate's metal changes"], "substrate": "The cell has Fe₈₀ and one adatom, in 9.91 × 10.70 Å at 90°, and is 24.0 Å high. It was cut from the bcc crystal (a = 2.861 Å in RPBE), with close-packed rows along x, and its lowest 40 atoms are held. The slab is the vicinal (5 4 1) face, whose straight steps have no kinks and lie only four or five rows apart. In RPBE the slab's moments of over 0.3 μB are all parallel. The clean slab was relaxed in each semilocal method, also from one random shake, which found nothing lower by over 0.02 eV. No other reconstruction was tried, whatever the real face does.", "method": {"RPBE": "Plane-wave PAW in the DFT code, with a cutoff of 420 eV (the middle of a smooth one), 3 × 3 k-points centred on Γ, Gaussian smearing of 0.15 eV extrapolated to zero, and a dipole correction. Spin is collinear, with a free moment. Each site and saddle is converged to 0.03 eV/Å on DFT's own forces, and each saddle's DFT curvature along its path is negative or nearly zero, unless a doubt says otherwise. Forces had an SCF tolerance of 1e-6 eV an atom, which is looser than the default. Each energy had the default, and the program's search for lower electronic states. In a magnetic slab that search keeps the order of the slab's moments.", "r²SCAN+rVV10": "Converged in the same way at its own lattice constant (-0.2%), with a cutoff of 510 eV. Its points began at RPBE's, and it had no search of its own for other sites or paths.", "search": "The learned potential PET-OMat-S v1.0.0, corrected to this case's 28 RPBE points, proposed the structures. From 20 unlike places it found 4 sites and traced 5 paths between sites, and 2 exchanges with one surface atom, of which DFT followed the lowest if it came within about 0.6 eV of the hops. Every energy here is DFT's, but which sites a saddle joins, and the stability of each point in other directions, rest on that corrected potential.", "left_out": "The energies have no zero-point or thermal part, and no spin–orbit coupling. The cell is neutral, and the surface has no defects but those named."}, "known_errors": ["Against 5 measured barriers along steps, r²SCAN+rVV10's median error is 35% (0.27 eV), and against 10 measured Ehrlich–Schwoebel barriers it is 0.15 eV (120% of their mean size), with 0.68 eV the worst. PBEsol's are 39% and 136%, and RPBE's 30% and 98%. Always guessing the median measured value would err by 18% and 0.05 eV (44%), so both miss our marks. It was noticed afterwards that one measured descent probably counts from a trap at the step's brink. Counted so, r²SCAN+rVV10's median error falls to 0.10 eV (85%), which still misses. Real steps have kinks, at which descent can be easier. On flat faces, mostly of metals, r²SCAN+rVV10's barriers have a median error of 26% against 87 measurements, which misses our mark of 20%.", "Against 26 measured adsorption energies of metal atoms, nearly all on metals, r²SCAN+rVV10's median error is 26% (0.53 eV; always guessing the measured median gives 15%), and it binds too strongly in 21. That misses our mark of 10%.", "A harder search from other starts, begun on another potential, was made for 7 random cases of this sort (1 slower one had not ended, and may do worse). It changed none of 27 barriers by over 0.03 eV, and 1 more had a value in only one of the searches. Rearranged structures are only met by chance, and it met one over 0.1 eV below the usual search's lowest in none of those cases.", "In 4 random cases at steps, one more layer with a finer k-mesh and more vacuum changed barriers by a mean of 0.02 eV (4% of their mean size) and at most 0.05 eV, and adsorption energies by a mean of 0.01 eV (1% or less of their mean size) and at most 0.01 eV. It changed one case's Ehrlich–Schwoebel barriers by more, from +0.09 to -0.06 eV by a hop, and from -0.07 to -0.16 by exchange. Wider terraces weren't tried. "], "meanings": "An adsorption energy is from the clean slab and the free atom, and is negative where the atom binds. The terrace's hop runs along the step, between the first and second rows behind the edge's own. A barrier for descending counts from the lowest site at the brink, or from the terrace's if the brink has none. An Ehrlich–Schwoebel barrier is the descent's saddle less that of the terrace's hop. In an exchange the adatom takes the place of an atom of the edge, and pushes it out to the step's foot. Exchange on the terrace and along the foot isn't covered, though on some (100) faces it is the terrace's easier move.", "energies_eV": {"barrier for hopping on the terrace": {"RPBE": 0.3, "r²SCAN+rVV10": 0.37}, "barrier for hopping along the step's foot": {"RPBE": 0.304, "r²SCAN+rVV10": 0.321}, "barrier for descending by a hop": {"RPBE": 1.089, "r²SCAN+rVV10": 1.318}, "Ehrlich–Schwoebel barrier, by a hop": {"RPBE": 0.965, "r²SCAN+rVV10": 1.231}, "barrier for descending by exchange": {"RPBE": 0.38, "r²SCAN+rVV10": 0.346}, "Ehrlich–Schwoebel barrier, by exchange": {"RPBE": 0.256, "r²SCAN+rVV10": 0.258}, "energy at the step's foot, from the terrace": {"RPBE": -0.339, "r²SCAN+rVV10": -0.32}, "adsorption energy at the step's foot": {"RPBE": -4.296, "r²SCAN+rVV10": -4.92}}, "rates_per_second": {"about": "At 25, 100, 250 and 400 °C, for crossing one copy of that saddle from the site that its barrier counts from, by transition-state theory with no tunnelling or recrossing. Every method takes RPBE's prefactors, which treat the adatom alone, on a held slab, as a quantum harmonic oscillator. The prefactors haven't been checked against measurements, and an error of 0.1 eV in a barrier changes a rate 49-fold at 25 °C and 5.6-fold at 400 °C.", "hopping on the terrace": {"prefactor": "2.2e12, 2.2e12, 2.2e12, 2.2e12 (from vibrations of 2.1, 4.1 and 6.5 THz at the site, and 3.9 and 6.6 THz across the saddle)", "RPBE": "1.9e7, 1.9e8, 2.8e9, 1.2e10", "r²SCAN+rVV10": "1.2e6, 2.2e7, 6.0e8, 3.7e9"}, "hopping along the step's foot": {"prefactor": "2.4e12, 2.4e12, 2.4e12, 2.4e12 (from vibrations of 2.6, 4.0 and 5.7 THz at the site, and 4.4 and 5.8 THz across the saddle)", "RPBE": "1.8e7, 1.9e8, 2.8e9, 1.3e10", "r²SCAN+rVV10": "9.1e6, 1.1e8, 1.9e9, 9.5e9"}, "descending by a hop": {"prefactor": "2.6e12, 2.6e12, 2.6e12, 2.6e12 (from vibrations of 2.0, 4.0 and 6.4 THz at the site, and 3.3 and 6.1 THz across the saddle)", "RPBE": "1.0e-6, 5.1e-3, 8.4e1, 1.8e4", "r²SCAN+rVV10": "1.4e-10, 4.1e-6, 5.2e-1, 3.5e2"}, "descending by exchange": {"prefactor": "2.2e12, 2.2e12, 2.2e12, 2.2e12 (assumed to be that for hopping on the terrace, so these rates may be tenfold off or more)", "RPBE": "8.3e5, 1.6e7, 4.8e8, 3.1e9", "r²SCAN+rVV10": "3.1e6, 4.7e7, 1.0e9, 5.6e9"}}, "sites_and_saddles_in_RPBE": {"terrace site": {"nearest_neighbours_A": "1 Fe at 2.30, 1 Fe at 2.31, 1 Fe at 2.55, 1 Fe at 2.60", "distance_beyond_the_edge's_row_A": -3.51, "height_over_the_edge's_row_A": 1.75, "most_displaced_atom_of_the_slab": "Fe, by 0.10 Å", "adatom's_Bader_charge_e": -0.22, "adatom's_Hirshfeld_moment_muB_along_the_top_layer's": 1.02, "change_in_the_work_function_eV": -0.2, "atoms_around_the_adatom_A": "Ni 0.00 0.00 0.00; Fe 0.89 0.86 -1.94; Fe -0.84 -1.57 -1.46; Fe -1.60 0.80 -1.81; Fe 1.64 -1.46 -1.38; Fe 0.01 -0.70 -3.67; Fe 0.01 3.14 -2.26; Fe -3.29 -1.50 -1.42; Fe 3.33 0.82 -1.87; Fe 0.13 -3.81 -1.04"}, "saddle on the terrace": {"energy_over_the_terrace_site_eV": 0.3, "nearest_neighbours_A": "2 Fe at 2.26", "distance_beyond_the_edge's_row_A": -3.48, "height_over_the_edge's_row_A": 1.82, "most_displaced_atom_of_the_slab": "Fe, by 0.12 Å", "adatom's_Bader_charge_e": -0.19, "adatom's_Hirshfeld_moment_muB_along_the_top_layer's": 1.02, "change_in_the_work_function_eV": -0.21, "adatom's_rough_share_of_the_motion_along_the_path": 0.96, "atoms_around_the_adatom_A": "Ni 0.00 0.00 0.00; Fe -0.46 0.87 -2.04; Fe 0.48 -1.57 -1.56; Fe -1.98 -1.44 -1.42; Fe 2.00 0.80 -1.86; Fe -2.91 0.84 -1.94; Fe 2.93 -1.50 -1.48; Fe 1.24 -0.68 -3.74; Fe -1.25 -0.70 -3.75; Fe -1.09 -3.75 -1.15; Fe 1.22 3.13 -2.33; Fe -1.27 3.17 -2.34"}, "site at the brink": {"energy_over_the_terrace_site_eV": 0.176, "nearest_neighbours_A": "1 Fe at 2.29, 1 Fe at 2.31, 2 Fe at 2.59", "distance_beyond_the_edge's_row_A": -1.12, "height_over_the_edge's_row_A": 1.74, "most_displaced_atom_of_the_slab": "Fe, by 0.12 Å", "adatom's_Bader_charge_e": -0.25, "adatom's_Hirshfeld_moment_muB_along_the_top_layer's": 0.99, "change_in_the_work_function_eV": -0.13, "atoms_around_the_adatom_A": "Ni 0.00 0.00 0.00; Fe 0.81 0.91 -1.94; Fe -0.82 -1.54 -1.52; Fe 1.66 -1.37 -1.43; Fe -1.67 0.82 -1.80; Fe -0.07 -0.66 -3.67; Fe 3.27 0.86 -1.85; Fe -3.26 -1.44 -1.48; Fe -0.07 3.17 -2.31"}, "saddle of the descent by a hop": {"energy_over_the_terrace_site_eV": 1.265, "nearest_neighbours_A": "1 Fe at 2.27, 1 Fe at 2.28", "distance_beyond_the_edge's_row_A": 0.91, "height_over_the_edge's_row_A": 1.6, "most_displaced_atom_of_the_slab": "Fe, by 0.06 Å", "adatom's_Bader_charge_e": -0.16, "adatom's_Hirshfeld_moment_muB_along_the_top_layer's": 0.97, "change_in_the_work_function_eV": -0.11, "adatom's_rough_share_of_the_motion_along_the_path": 0.92, "atoms_around_the_adatom_A": "Ni 0.00 0.00 0.00; Fe -1.27 0.63 -1.77; Fe 1.28 0.63 -1.78; Fe 0.24 -0.94 -3.38; Fe 0.32 2.89 -2.08; Fe -3.70 0.58 -1.72; Fe 3.71 0.57 -1.72; Fe -0.49 1.38 -3.92; Fe -2.17 2.90 -2.11"}, "saddle of the descent by exchange": {"energy_over_the_terrace_site_eV": 0.556, "nearest_neighbours_A": "1 Fe at 2.32, 1 Fe at 2.38, 1 Fe at 2.42, 1 Fe at 2.53", "distance_beyond_the_edge's_row_A": -0.84, "height_over_the_edge's_row_A": 1.41, "most_displaced_atom_of_the_slab": "Fe, by 0.97 Å, with its neighbours 1 Ni at 2.32, 1 Fe at 2.32, 1 Fe at 2.47, 1 Fe at 2.58, 1 Fe at 2.60 Å", "adatom's_Bader_charge_e": -0.29, "adatom's_Hirshfeld_moment_muB_along_the_top_layer's": 1.0, "change_in_the_work_function_eV": -0.08, "adatom's_rough_share_of_the_motion_along_the_path": 0.3, "atoms_around_the_adatom_A": "Ni 0.00 0.00 0.00; Fe -0.42 -2.03 -1.03; Fe 1.15 1.29 -1.64; Fe -1.37 1.15 -1.63; Fe 1.97 -1.04 -1.21; Fe -2.80 -1.06 -1.23; Fe 0.22 -0.35 -3.31; Fe 1.04 -2.63 -2.93; Fe 0.23 3.53 -2.05; Fe 3.59 1.19 -1.59; Fe -2.25 -0.30 -3.44"}, "site at the step's foot": {"energy_over_the_terrace_site_eV": -0.339, "nearest_neighbours_A": "1 Fe at 2.31, 1 Fe at 2.43, 1 Fe at 2.48, 1 Fe at 2.60, 1 Fe at 2.73, 1 Fe at 2.75", "distance_beyond_the_edge's_row_A": 2.27, "height_over_the_edge's_row_A": -0.13, "most_displaced_atom_of_the_slab": "Fe, by 0.11 Å", "adatom's_Bader_charge_e": -0.25, "adatom's_Hirshfeld_moment_muB_along_the_top_layer's": 0.97, "change_in_the_work_function_eV": -0.01, "atoms_around_the_adatom_A": "Ni 0.00 0.00 0.00; Fe 0.68 0.75 -2.08; Fe -0.99 -1.59 -1.55; Fe -0.86 2.31 -0.27; Fe 1.49 -1.53 -1.48; Fe 1.59 2.20 -0.30; Fe -1.83 0.71 -1.92; Fe 3.13 0.73 -1.98; Fe -0.16 -0.79 -3.79; Fe -0.13 3.05 -2.47; Fe -0.13 -3.86 -1.10; Fe -3.34 2.26 -0.28; Fe -3.45 -1.55 -1.50"}, "saddle along the step's foot": {"energy_over_the_terrace_site_eV": -0.034, "nearest_neighbours_A": "1 Fe at 2.31, 1 Fe at 2.35, 1 Fe at 2.40", "distance_beyond_the_edge's_row_A": 2.26, "height_over_the_edge's_row_A": -0.07, "most_displaced_atom_of_the_slab": "Fe, by 0.10 Å", "adatom's_Bader_charge_e": -0.22, "adatom's_Hirshfeld_moment_muB_along_the_top_layer's": 0.96, "change_in_the_work_function_eV": -0.02, "adatom's_rough_share_of_the_motion_along_the_path": 0.93, "atoms_around_the_adatom_A": "Ni 0.00 0.00 0.00; Fe -0.57 0.73 -2.11; Fe 0.34 -1.63 -1.66; Fe 0.46 2.33 -0.33; Fe 1.91 0.69 -1.98; Fe -1.99 2.18 -0.34; Fe -2.12 -1.54 -1.52; Fe 2.80 -1.59 -1.55; Fe 2.93 2.24 -0.33; Fe -3.04 0.70 -2.05; Fe 1.15 -0.80 -3.84; Fe 1.18 3.01 -2.54; Fe -1.34 -0.82 -3.84; Fe -1.31 3.03 -2.53"}}, "clean_surface": {"work_function_eV": {"RPBE": 4.31, "r²SCAN+rVV10": 4.61}, "largest_Hirshfeld_moment_of_an_atom_muB": {"RPBE": 3.01, "r²SCAN+rVV10": 3.13}}, "free_atom": {"moment_muB": {"RPBE": 2.0, "r²SCAN+rVV10": 2.0}}, "run_times": ["r²SCAN+rVV10 relaxation of a bulk metal in the DFT code (1 atoms): 10 s on 8 vCPUs (AMD EPYC).", "r²SCAN+rVV10 relaxation of a clean slab (80 atoms): 50 s on one H100.", "RPBE relaxation of a bulk metal in the DFT code (1 atoms): 7 s on 8 vCPUs (AMD EPYC).", "RPBE relaxation of a clean slab, 2 runs (80 atoms): 13 to 34 s each on one H100.", "search for sites and paths on the learned potential PET-OMat-S v1.0.0 (81 atoms): 188 s on 8 vCPUs (AMD EPYC).", "RPBE single points that steer the search in the DFT code, 5 runs (81 atoms): 14 to 20 s each on one H100.", "search for sites and paths on the learned potential PET-OMat-S v1.0.0, corrected to the DFT points so far, 2 runs (81 atoms): 298 to 432 s each on 8 vCPUs (AMD EPYC, Intel Xeon).", "RPBE points that settle a minimum, and its search for lower states, in the DFT code, 3 runs (81 atoms): 25 to 42 s each on one H100.", "RPBE points that settle a saddle, and its search for lower states, in the DFT code, 4 runs (81 atoms): 33 to 36 s each on one H100.", "RPBE single point of a clean slab, with the search for lower states, in the DFT code (80 atoms): 22 s on one H100.", "RPBE states of a free atom in the DFT code (1 atoms): 18 s on 8 vCPUs (AMD EPYC).", "RPBE single points for the adatom's vibrations in the DFT code, 6 runs (81 atoms): 33 to 52 s each on one H100.", "r²SCAN+rVV10 single point of a clean slab, with the search for lower states, in the DFT code (80 atoms): 30 s on one H100.", "r²SCAN+rVV10 states of a free atom in the DFT code (1 atoms): 150 s on 8 vCPUs (AMD EPYC).", "r²SCAN+rVV10 points that settle a minimum, and its search for lower states, in the DFT code, 3 runs (81 atoms): 41 to 49 s each on one H100.", "r²SCAN+rVV10 points that settle a saddle, and its search for lower states, in the DFT code, 4 runs (81 atoms): 55 to 89 s each on one H100."]}